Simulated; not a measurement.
{"subject": "Diffusion of one Mg adatom at a B step (with a triangular microfacet) of Zr(0001)", "series": ["Adatoms at a B step (with a triangular microfacet) of Zr(0001), in which the adatom changes", "Mg adatoms at a B step (with a triangular microfacet) of metals' close-packed faces, in which the substrate's metal changes"], "substrate": "The cell has Zr₁₀₈ and one adatom, in 9.55 × 22.64 Å at 90°, and is 26.2 Å high. It was cut from the hcp crystal (a = 3.185 Å in PBEsol, and r²SCAN+rVV10's c/a of 1.589), with close-packed rows along x, and its lowest 54 atoms are held. The slab is the vicinal (1 0 -1 8) face, whose straight steps have no kinks and lie only four or five rows apart. The clean slab was relaxed in each semilocal method, also from one random shake, which found nothing lower by over 0.02 eV. No other reconstruction was tried, whatever the real face does.", "method": {"PBEsol": "Plane-wave PAW in the DFT code, with a cutoff of 420 eV (the middle of a smooth one), 3 × 2 k-points shifted off Γ, Gaussian smearing of 0.15 eV extrapolated to zero, and a dipole correction. Sites and saddles were run without spin, unless a test of each found a lower magnetic state. Each site and saddle is converged to 0.03 eV/Å on DFT's own forces, and each saddle's DFT curvature along its path is negative or nearly zero, unless a doubt says otherwise. Forces had an SCF tolerance of 1e-6 eV an atom, which is looser than the default. Each energy had the default, and the program's search for lower electronic states. In a magnetic slab that search keeps the order of the slab's moments.", "r²SCAN+rVV10": "Converged in the same way at its own lattice constant (+1.5%), with a cutoff of 450 eV. Its points began at PBEsol's, and it had no search of its own for other sites or paths.", "RPBE": "Converged in the same way at its own lattice constant (+2.4%), with a cutoff of 420 eV. PBEsol's points didn't give its barriers, so it had a search of its own, from those paths.", "search": "The learned potential PET-MAD-S v1.6.0, corrected to this case's 59 PBEsol points, proposed the structures. From 22 unlike places it found 5 sites and traced 4 paths between sites, and 1 exchange with one surface atom, of which DFT followed the lowest if it came within about 0.6 eV of the hops. Every energy here is DFT's, but which sites a saddle joins, and the stability of each point in other directions, rest on that corrected potential.", "left_out": "The energies have no zero-point or thermal part, and no spin–orbit coupling. The cell is neutral, and the surface has no defects but those named."}, "known_errors": ["Against 5 measured barriers along steps, r²SCAN+rVV10's median error is 35% (0.27 eV), and against 10 measured Ehrlich–Schwoebel barriers it is 0.15 eV (120% of their mean size), with 0.68 eV the worst. PBEsol's are 39% and 136%, and RPBE's 30% and 98%. Always guessing the median measured value would err by 18% and 0.05 eV (44%), so both miss our marks. It was noticed afterwards that one measured descent probably counts from a trap at the step's brink. Counted so, r²SCAN+rVV10's median error falls to 0.10 eV (85%), which still misses. Real steps have kinks, at which descent can be easier. On flat faces, mostly of metals, r²SCAN+rVV10's barriers have a median error of 26% against 87 measurements, which misses our mark of 20%.", "Against 26 measured adsorption energies of metal atoms, nearly all on metals, r²SCAN+rVV10's median error is 26% (0.53 eV; always guessing the measured median gives 15%), and it binds too strongly in 21. That misses our mark of 10%.", "A harder search from other starts, begun on another potential, was made for 7 random cases of this sort (1 slower one had not ended, and may do worse). It changed none of 27 barriers by over 0.03 eV, and 1 more had a value in only one of the searches. Rearranged structures are only met by chance, and it met one over 0.1 eV below the usual search's lowest in none of those cases.", "In 4 random cases at steps, one more layer with a finer k-mesh and more vacuum changed barriers by a mean of 0.02 eV (4% of their mean size) and at most 0.05 eV, and adsorption energies by a mean of 0.01 eV (1% or less of their mean size) and at most 0.01 eV. It changed one case's Ehrlich–Schwoebel barriers by more, from +0.09 to -0.06 eV by a hop, and from -0.07 to -0.16 by exchange. Wider terraces weren't tried. "], "meanings": "An adsorption energy is from the clean slab and the free atom, and is negative where the atom binds. The terrace's hop runs along the step, between the first and second rows behind the edge's own. A barrier for descending counts from the lowest site at the brink, or from the terrace's if the brink has none. An Ehrlich–Schwoebel barrier is the descent's saddle less that of the terrace's hop. In an exchange the adatom takes the place of an atom of the edge, and pushes it out to the step's foot. Exchange on the terrace and along the foot isn't covered, though on some (100) faces it is the terrace's easier move.", "doubts": ["Some of these results are doubtful; see the notes after them."], "energies_eV": {"barrier for hopping on the terrace": {"PBEsol": 0.118, "RPBE": 0.12}, "barrier for hopping along the step's foot": {"PBEsol": 0.14, "r²SCAN+rVV10": 0.209, "RPBE": 0.169}, "barrier for descending by a hop": {"PBEsol": 0.713, "r²SCAN+rVV10": 0.762, "RPBE": 0.657}, "Ehrlich–Schwoebel barrier, by a hop": {"PBEsol": 0.675, "RPBE": 0.584}, "barrier for descending by exchange": {"PBEsol": 0.495, "r²SCAN+rVV10": 0.601, "RPBE": 0.527}, "Ehrlich–Schwoebel barrier, by exchange": {"PBEsol": 0.458, "RPBE": 0.453}, "energy at the step's foot, from the terrace": {"PBEsol": -0.299, "r²SCAN+rVV10": -0.413, "RPBE": -0.304}, "adsorption energy at the step's foot": {"PBEsol": -2.247, "r²SCAN+rVV10": -2.339, "RPBE": -1.808}}, "agreement_between_methods": ["The barrier for hopping along the step's foot spans 0.069 eV among these 3 methods, or 40% of their mean size.", "The adsorption energy at the step's foot spans 0.531 eV among these 3 methods, or 25% of their mean size.", "Of descent by a hop and descent by exchange, descent by exchange is lower in PBEsol, r²SCAN+rVV10 and RPBE.", "They agree on the sign of each energy that more than one of them gives."], "rates_per_second": {"about": "At 25, 100, 250 and 400 °C, for crossing one copy of that saddle from the site that its barrier counts from, by transition-state theory with no tunnelling or recrossing. Every method takes PBEsol's prefactors, which treat the adatom alone, on a held slab, as a quantum harmonic oscillator. The prefactors haven't been checked against measurements, and an error of 0.1 eV in a barrier changes a rate 49-fold at 25 °C and 5.6-fold at 400 °C.", "hopping on the terrace": {"prefactor": "3.1e12, 3.1e12, 3.1e12, 3.1e12 (from vibrations of 2.6, 2.7 and 6.3 THz at the site, and 2.3 and 6.3 THz across the saddle)", "note": "The barrier is under 3 kT from 250 °C in PBEsol, r²SCAN+rVV10 and RPBE. The motion is then no longer by separate hops, and the rate is only a scale.", "PBEsol": "3.2e10, 8.0e10, 2.3e11, 4.1e11", "r²SCAN+rVV10": "3.1e10, 7.7e10, 2.2e11, 4.0e11", "RPBE": "2.9e10, 7.5e10, 2.2e11, 3.9e11", "fastest_over_slowest": "1.1, 1.1, 1, 1"}, "hopping along the step's foot": {"prefactor": "2.8e12, 2.8e12, 2.8e12, 2.8e12 (from vibrations of 3.3, 4.5 and 5.7 THz at the site, and 4.7 and 6.4 THz across the saddle)", "note": "The barrier is under 3 kT from 400 °C in PBEsol and RPBE. The motion is then no longer by separate hops, and the rate is only a scale.", "PBEsol": "1.2e10, 3.6e10, 1.3e11, 2.5e11", "r²SCAN+rVV10": "8.3e8, 4.2e9, 2.7e10, 7.7e10", "RPBE": "3.9e9, 1.5e10, 6.6e10, 1.5e11", "fastest_over_slowest": "15, 8.5, 4.6, 3.3"}, "descending by a hop": {"prefactor": "3.2e12, 3.2e12, 3.1e12, 3.1e12 (from vibrations of 2.5, 2.7 and 6.3 THz at the site, and 2.7 and 5.1 THz across the saddle)", "PBEsol": "2.8e0, 7.4e2, 4.2e5, 1.4e7", "r²SCAN+rVV10": "4.2e-1, 1.6e2, 1.4e5, 6.2e6", "RPBE": "2.5e1, 4.2e3, 1.5e6, 3.8e7", "fastest_over_slowest": "60, 26, 10, 6.1"}, "descending by exchange": {"prefactor": "3.1e12, 3.1e12, 3.1e12, 3.1e12 (assumed to be that for hopping on the terrace, so these rates may be tenfold off or more)", "PBEsol": "1.3e4, 6.4e5, 5.3e7, 6.1e8", "r²SCAN+rVV10": "2.2e2, 2.4e4, 5.1e6, 9.8e7", "RPBE": "3.9e3, 2.4e5, 2.6e7, 3.5e8", "fastest_over_slowest": "62, 27, 10, 6.2"}}, "sites_and_saddles_in_PBEsol": {"terrace site": {"nearest_neighbours_A": "2 Zr at 3.04, 1 Zr at 3.05", "distance_beyond_the_edge's_row_A": -4.52, "height_over_the_edge's_row_A": 2.48, "most_displaced_atom_of_the_slab": "Zr, by 0.11 Å", "adatom's_Hirshfeld_moment_muB": 0.0, "change_in_the_work_function_eV": -0.18, "atoms_around_the_adatom_A": "Mg 0.00 0.00 0.00; Zr 1.59 -0.46 -2.55; Zr -1.59 -0.46 -2.55; Zr 0.00 2.32 -1.97; Zr -3.17 2.25 -1.81; Zr 3.17 2.25 -1.81"}, "saddle on the terrace": {"energy_over_the_terrace_site_eV": 0.118, "nearest_neighbours_A": "1 Zr at 2.92, 2 Zr at 3.17", "distance_beyond_the_edge's_row_A": -4.05, "height_over_the_edge's_row_A": 2.5, "most_displaced_atom_of_the_slab": "Zr, by 0.15 Å", "adatom's_Hirshfeld_moment_muB": 0.0, "change_in_the_work_function_eV": -0.19, "adatom's_rough_share_of_the_motion_along_the_path": 0.9, "atoms_around_the_adatom_A": "Mg 0.00 0.00 0.00; Zr 0.00 -0.90 -2.77; Zr 1.59 1.83 -2.04; Zr -1.59 1.83 -2.04; Zr 3.12 -0.92 -2.55; Zr -3.13 -0.91 -2.55"}, "site at the brink": {"energy_over_the_terrace_site_eV": 0.08, "nearest_neighbours_A": "2 Zr at 3.01, 1 Zr at 3.09", "distance_beyond_the_edge's_row_A": -1.89, "height_over_the_edge's_row_A": 2.47, "most_displaced_atom_of_the_slab": "Zr, by 0.08 Å", "adatom's_Hirshfeld_moment_muB": 0.0, "change_in_the_work_function_eV": -0.18, "atoms_around_the_adatom_A": "Mg 0.00 0.00 0.00; Zr 1.59 -0.22 -2.54; Zr -1.60 -0.22 -2.54; Zr 0.00 2.38 -1.97; Zr 0.00 -3.03 -3.01; Zr 3.18 2.37 -1.91; Zr -3.19 2.37 -1.91"}, "saddle of the descent by a hop": {"energy_over_the_terrace_site_eV": 0.793, "nearest_neighbours_A": "2 Zr at 3.06", "distance_beyond_the_edge's_row_A": 1.28, "height_over_the_edge's_row_A": 2.23, "most_displaced_atom_of_the_slab": "Zr, by 0.07 Å", "adatom's_Hirshfeld_moment_muB": 0.0, "change_in_the_work_function_eV": -0.17, "adatom's_rough_share_of_the_motion_along_the_path": 0.98, "atoms_around_the_adatom_A": "Mg 0.00 0.00 0.00; Zr -1.59 -0.73 -2.51; Zr 1.59 -0.73 -2.51; Zr 0.00 -3.40 -2.91; Zr 0.00 0.51 -4.66; Zr 1.58 3.10 -3.86; Zr -1.59 3.10 -3.86"}, "saddle of the descent by exchange": {"energy_over_the_terrace_site_eV": 0.576, "nearest_neighbours_A": "1 Zr at 3.04, 2 Zr at 3.09, 1 Zr at 3.26, 1 Zr at 3.27", "distance_beyond_the_edge's_row_A": -0.95, "height_over_the_edge's_row_A": 1.76, "most_displaced_atom_of_the_slab": "Zr, by 1.38 Å, with its neighbours 2 Zr at 2.90, 1 Mg at 3.04, 1 Zr at 3.09, 1 Zr at 3.10, 1 Zr at 3.14, 1 Zr at 3.44 Å", "adatom's_Hirshfeld_moment_muB": 0.0, "change_in_the_work_function_eV": -0.03, "adatom's_rough_share_of_the_motion_along_the_path": 0.13, "atoms_around_the_adatom_A": "Mg 0.00 0.00 0.00; Zr 0.00 2.70 -1.40; Zr -1.70 -1.63 -2.00; Zr 1.69 -1.63 -2.01; Zr 2.64 1.10 -1.56; Zr -2.65 1.10 -1.56; Zr 0.00 0.13 -3.69"}, "site at the step's foot": {"energy_over_the_terrace_site_eV": -0.299, "nearest_neighbours_A": "1 Zr at 3.07, 1 Zr at 3.08, 1 Zr at 3.10, 2 Zr at 3.25", "distance_beyond_the_edge's_row_A": 2.77, "height_over_the_edge's_row_A": 0.1, "most_displaced_atom_of_the_slab": "Zr, by 0.14 Å", "adatom's_Hirshfeld_moment_muB": 0.0, "change_in_the_work_function_eV": -0.01, "atoms_around_the_adatom_A": "Mg 0.00 0.00 0.00; Zr -1.62 1.30 -2.27; Zr 1.62 1.29 -2.27; Zr 0.00 -1.39 -2.78; Zr -1.54 -2.78 -0.65; Zr 1.55 -2.78 -0.65"}, "saddle along the step's foot": {"energy_over_the_terrace_site_eV": -0.159, "nearest_neighbours_A": "1 Zr at 2.82, 1 Zr at 3.05, 1 Zr at 3.29, 1 Zr at 3.30", "distance_beyond_the_edge's_row_A": 2.76, "height_over_the_edge's_row_A": -0.02, "most_displaced_atom_of_the_slab": "Zr, by 0.47 Å", "adatom's_Hirshfeld_moment_muB": 0.0, "change_in_the_work_function_eV": -0.05, "adatom's_rough_share_of_the_motion_along_the_path": 0.96, "atoms_around_the_adatom_A": "Mg 0.00 0.00 0.00; Zr 0.01 1.45 -2.42; Zr 0.01 -3.00 -0.50; Zr -1.53 -1.40 -2.55; Zr 1.55 -1.40 -2.55; Zr -3.12 1.17 -1.94; Zr 3.14 1.17 -1.94"}}, "clean_surface": {"work_function_eV": {"PBEsol": 3.9, "r²SCAN+rVV10": 3.82, "RPBE": 3.65}, "largest_Hirshfeld_moment_of_an_atom_muB": {"PBEsol": 0.0, "r²SCAN+rVV10": 0.97, "RPBE": 0.48}}, "free_atom": {"moment_muB": {"PBEsol": 0.0, "r²SCAN+rVV10": 0.0, "RPBE": 0.0}}, "notes_on_the_results": {"doubts": ["For the terrace site, saddle on the terrace, site at the brink, saddle of the descent by a hop, site at the step's foot, saddle along the step's foot and clean slab, the program warned in RPBE that it couldn't confirm the electronic state as the lowest.", "The clean slab is magnetic in r²SCAN+rVV10 (up to 0.97 μB on an atom) and RPBE (up to 0.48 μB on an atom), but not in PBEsol. That magnetism may be an error of the functional, which its values then carry."]}, "run_times": ["r²SCAN+rVV10 relaxation of a bulk metal in the DFT code (2 atoms): 15 s on 8 vCPUs (AMD EPYC).", "r²SCAN+rVV10 relaxation of a clean slab (108 atoms): 308 s on one H100.", "PBEsol relaxation of a bulk metal in the DFT code (2 atoms): 10 s on 8 vCPUs (AMD EPYC).", "PBEsol relaxation of a clean slab, 2 runs (108 atoms): 24 to 37 s each on one H100.", "search for sites and paths on the learned potential PET-MAD-S v1.6.0 (109 atoms): 1,697 s on 8 vCPUs (Intel Xeon).", "PBEsol single points that steer the search in the DFT code, 10 runs (109 atoms): 12 to 27 s each on one H100.", "search for sites and paths on the learned potential PET-MAD-S v1.6.0, corrected to the DFT points so far (109 atoms): 396 s on 16 vCPUs (Intel Xeon).", "search for sites and paths on the learned potential PET-MAD-S v1.6.0, corrected to the DFT points so far, 6 runs (109 atoms): 216 to 1,116 s each on 8 vCPUs (AMD EPYC, Intel Xeon).", "PBEsol points that settle a minimum, and its search for lower states, in the DFT code, 3 runs (109 atoms): 45 to 58 s each on one H100.", "PBEsol points that settle a saddle, and its search for lower states, in the DFT code, 5 runs (109 atoms): 50 to 59 s each on one H100.", "PBEsol single point of a clean slab, with the search for lower states, in the DFT code (108 atoms): 32 s on one H100.", "PBEsol states of a free atom in the DFT code (1 atoms): 6 s on 8 vCPUs (AMD EPYC).", "PBEsol single points for the adatom's vibrations in the DFT code, 6 runs (109 atoms): 23 to 38 s each on one H100.", "r²SCAN+rVV10 single point of a clean slab, with the search for lower states, in the DFT code (108 atoms): 64 s on one H100.", "r²SCAN+rVV10 states of a free atom in the DFT code (1 atoms): 36 s on 8 vCPUs (AMD EPYC).", "r²SCAN+rVV10 points that settle a minimum, and its search for lower states, in the DFT code, 3 runs (109 atoms): 89 to 126 s each on one H100.", "r²SCAN+rVV10 points that settle a saddle, and its search for lower states, in the DFT code, 5 runs (109 atoms): 111 to 316 s each on one H100.", "RPBE relaxation of a bulk metal in the DFT code (2 atoms): 9 s on 8 vCPUs (AMD EPYC).", "RPBE relaxation of a clean slab, 2 runs (108 atoms): 90 to 130 s each on one H100.", "RPBE single point of a clean slab, with the search for lower states, in the DFT code (108 atoms): 110 s on one H100.", "RPBE states of a free atom in the DFT code (1 atoms): 7 s on 8 vCPUs (AMD EPYC).", "RPBE points that settle a minimum, and its search for lower states, in the DFT code, 3 runs (109 atoms): 92 to 165 s each on one H100.", "RPBE points that settle a saddle, and its search for lower states, in the DFT code, 8 runs (109 atoms): 83 to 324 s each on one H100.", "RPBE single points that steer the search in the DFT code, 7 runs (109 atoms): 32 to 59 s each on one H100."]}